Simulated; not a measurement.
{"formula": "MgFeP4O12", "space_group": "C2/c", "property": "altermagnetism and spin splitting", "method": {"name": "r²SCAN+U (U = 2.5 eV on Fe)", "program": "dft", "known_error": "Its classing of a given order agreed with a second analysis for all 137 antiferromagnets in our tests, and r²SCAN overstated the largest splitting by 40% in the one metal that we set against photoemission (Yang et al., arXiv:2405.12575)."}, "notes": ["These values belong to the calculated collinear order, which may well not be the real one, and another order would have others.", "The splittings leave out spin–orbit coupling, and are between each band and the same band of the other spin at its k-point. Bands are paired in order of energy, which understates a splitting where they cross.", "A mean splitting is over a k-mesh with points where symmetry allows no splitting, which in our tests made it typically 5% too low, and can hide most of a small one.", "The remaining notes are on the crystal's structure and ground state.", "In our tests on oxides, the gap in r²SCAN with a U missed measured ones by 0.5 eV on average, and was about as often too wide as too narrow.", "r²SCAN+U can choose the wrong magnetic order, or give one to a crystal that really has none."], "structure": {"cell": {"a": 11.86, "b": 8.301, "c": 10.035, "beta": 119.12}, "sites": [["Mg", "4e", 0, 0.5497, 0.25], ["Fe", "4c", 0.25, 0.25, 0], ["P", "8f", 0.01, 0.2392, 0.4784], ["P", "8f", 0.1965, 0.009, 0.6957], ["O", "8f", 0.0316, 0.379, 0.4044], ["O", "8f", 0.0436, 0.2638, 0.9143], ["O", "8f", 0.0787, 0.1113, 0.1501], ["O", "8f", 0.1428, 0.1426, 0.5647], ["O", "8f", 0.198, 0.4241, 0.8185], ["O", "8f", 0.2284, 0.0788, 0.8452]], "relaxed_in": "r²SCAN+U (U = 2.5 eV on Fe)", "starting_structure": "a calculated one from the Materials Project"}, "values": {"is_altermagnet": true, "largest_spin_moment_within_a_sphere_μB": 3.46, "wave_type": "d", "mean_splitting_in_the_top_1_eV_of_filled_states_eV": 0.002, "mean_splitting_in_the_bottom_1_eV_of_empty_states_eV": 0.012, "largest_splitting_in_those_filled_states_eV": 0.005, "is_clearly_below_other_sorts_of_order": false, "best_other_order_less_best_altermagnet_meV_per_magnetic_atom": null}, "ground_state": {"method": "r²SCAN+U", "program": "dft", "energy_above_hull_meV_per_atom": 0, "magnetic_order": "antiferromagnetic"}, "notes_on_the_results": {"notes": ["In the calculated order, spins are opposed in all of the Fe–Fe pairs at 5.60 Å and in all at 6.51 Å. The real crystal's pattern can be another.", "It is an altermagnet, of d-wave type. No translation or inversion takes one spin's atoms to the other's, but a twofold rotation does. So the two spins' bands are split, with a sign that changes across two surfaces through Γ. Of the orders that were searched, the best that isn't an altermagnet came out no higher than it. That compares the best order of each sort on the structure and k-points of the search's rougher runs, and so leaves out what each gains by relaxing. An order that alternates from cell to cell is no altermagnet. For each of the 5 distinct ways to double the cell, the one that is most like this order was also run, with no atom moved from this order's own relaxed structure. The lowest of those, which alternates across the (001) planes, lies 0.8 meV per Fe higher."]}, "run_times": {"this_property": ["r²SCAN+U single point, 6 runs (spin-polarised): from 47 s to 72 s (both of those: 72 atoms, 32 k-points) on 16 vCPUs (AMD EPYC), summing to 6.1 min."]}}